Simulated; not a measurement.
{"formula": "Ni2Rh6Zn", "space_group": "C2/c", "property": "relaxed structure and formation energy", "method": {"name": "r²SCAN", "program": "dft", "known_error": "On magnetic metals in our tests, it missed measured formation enthalpies by 0.08 eV per atom and volumes by 2% on average. Its competing phases and elements may have used any of our builds. Put on one zero, their energies agreed within 0.13 meV per atom in nine of ten, but about one magnetic run in fifty ended in another state."}, "notes": ["A learned potential took the relaxation's first steps, and DFT finished it. No distortion of lower symmetry was looked for, except any that an order of spins or orbitals brings, so the crystal may be unstable against one.", "The hull is built from a list of measured and predicted phases of these elements, in the same method. Most of those were relaxed by a learned potential and then loosely by DFT, which in a few left the potential's cell as it was.", "In our tests the cohesive energies of 22 transition metals missed by 0.4 eV per atom on average, and a compound carries its elements' errors in proportion.", "The states at the Fermi level are averaged over about 0.1 eV.", "A label such as Rh1 counts that element's sites, in the structure's order.", "The formation energy is relative to ferromagnetic fcc Ni, fcc Rh and hcp Zn.", "Our list of phases has no other structure of this formula, so none was compared.", "r²SCAN can give a metal moments that are too large, or that the real one lacks, and can choose the wrong order."], "structure": {"cell": {"a": 11.746, "b": 4.619, "c": 9.001, "beta": 104.37}, "sites": [["Ni", "8f", 0.224, 0.0848, 0.3046], ["Rh", "8f", 0.0577, 0.4154, 0.1401], ["Rh", "8f", 0.1139, 0.0888, 0.5277], ["Rh", "8f", 0.1691, 0.4144, 0.9157], ["Zn", "4e", 0, 0.9188, 0.25]], "relaxed_in": "r²SCAN", "before_relaxation": {"source": "a calculated one from the Alexandria database", "space_group": "C2/c", "cell": {"a": 11.851, "b": 4.669, "c": 9.114, "beta": 104.49}, "sites": [["Ni", "8f", 0.2227, 0.0827, 0.3025], ["Rh", "8f", 0.0585, 0.4155, 0.1398], ["Rh", "8f", 0.1127, 0.0889, 0.5263], ["Rh", "8f", 0.1689, 0.4161, 0.916], ["Zn", "4e", 0, 0.9181, 0.25]]}}, "values": {"formation_energy_eV_per_atom": -0.037, "energy_above_hull_meV_per_atom": 60, "cohesive_energy_eV_per_atom": 4.86, "band_gap_eV": 0.0, "states_at_fermi_level_per_eV_per_atom": 1.25, "unenhanced_sommerfeld_coefficient_mJ_per_K2_per_mol_of_atoms": 2.94, "density_g_per_cm3": 11.23, "volume_Å3_per_atom": 13.14, "magnetic_order": "ferromagnetic", "kind_of_order_is_decided_in_this_method": true, "net_moment_μB_per_formula_unit": 4.58, "dimensions_of_bonding": 3, "is_polar": false, "nearest_neighbours_Å": {"Ni–Rh": 2.6, "Rh–Zn": 2.64}, "neighbours": {"Ni": "9 Rh at 2.60 to 2.66 Å, 2 Ni at 2.64 Å and 1 Zn at 2.67 Å [anticuboctahedron]", "Rh1": "2 Ni at 2.61 and 2.63 Å, 8 Rh at 2.62 to 2.70 Å and 2 Zn at 2.65 and 2.68 Å [anticuboctahedron]", "Rh2": "3 Ni (1 at 2.60, 1 at 2.63 and 1 at 2.64 Å), 7 Rh at 2.60 to 2.72 Å and 2 Zn at 2.64 and 2.67 Å [anticuboctahedron]", "Rh3": "4 Ni (1 at 2.60, 1 at 2.64 and 2 at 2.66 Å), 7 Rh at 2.60 to 2.70 Å and 1 Zn at 2.66 Å [anticuboctahedron]", "Zn": "10 Rh at 2.64 to 2.68 Å and 2 Ni at 2.67 Å [anticuboctahedron]"}, "lowest_mixture_of_other_formulas": [{"formula": "Rh", "share_of_atoms": 0.5}, {"formula": "Ni4Rh", "space_group": "I4/m", "share_of_atoms": 0.278, "formation_energy_eV_per_atom": -0.002, "structure_is_from": "Alexandria"}, {"formula": "RhZn", "space_group": "Pm-3m", "share_of_atoms": 0.222, "formation_energy_eV_per_atom": -0.436, "structure_is_from": "the Materials Project"}], "energy_above_that_mixture_meV_per_atom": 60}, "run_times": {"relaxation_and_ground_state": ["The learned potential PET-OMat, first guess at the structure, which DFT may not use (18 atoms): 5 s on 4 vCPUs (Intel Xeon).", "r²SCAN single point (18 atoms, 50 k-points, spin-polarised): 37 s on 4 vCPUs (Intel Xeon).", "r²SCAN single point, 54 runs: from 12 s (18 atoms, 200 k-points, light settings) to 2.5 min (18 atoms, 200 k-points, spin-polarised, light settings) on 16 vCPUs, summing to 49 min.", "r²SCAN relaxation, 3 runs (spin-polarised, 5 steps): from 33 s (18 atoms, 192 k-points) to 2.3 min (36 atoms, 80 k-points) on 16 vCPUs, summing to 4.3 min.", "r²SCAN single point with band energies (18 atoms, 480 k-points, bands at 282 k-points, spin-polarised): 6.0 min on 16 vCPUs (Intel Xeon).", "Together these used 16 vCPU-hours."]}}